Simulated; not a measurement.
{"formula": "Dy3Ga5O12", "space_group": "Ia-3d", "property": "relaxed structure and ground state", "method": {"name": "LDA", "program": "our DFT code", "in_general": "The crystal is relaxed with density functional theory in our DFT code, a plane-wave PAW code, using LDA, the local density approximation, with spin. DFT starts from a learned potential's guess (PET-MAD or PET-OMat) where that lies near the starting structure, and from the starting structure too where the guess goes far. A few collinear magnetic orders are tried wherever a moment survives, and the relaxation keeps the starting symmetry unless such an order lowers it. All this is at 0 K, for perfectly ordered crystals, without zero-point energy, spin–orbit coupling, a Hubbard U or long-range dispersion forces.", "caveats": ["Holding 4f in the core can leave false steps in formation energy against La and Lu, which keep it in the valence. We haven't measured them in LDA. A frozen 4f shell overstates the lanthanides' contraction. In our r²SCAN tests against measured cells, insulators' volumes were typically 2% too large with Pr or Nd and 1 to 2% too small with Dy to Tm, against 0.5% too large with Y, La or Lu.", "Its PAW files were made for PBE, and in tests two programs' LDA formation energies typically differed by 0.01 eV per atom, and by 0.02 in oxides.", "Our PAW files hold the 4f electrons of Dy in the core, as those of a trivalent ion, so its 4f moments and levels are left out unless a method treats that shell by name."]}, "notes": ["Dy is calculated as trivalent, with its 4f electrons held in the core, so their moment and levels are left out. Its PAW file is pslibrary's, regenerated by Quantum ESPRESSO 7.5's atomic code with an added f projector that was set by agreement with VASP.", "Holding 4f in the core can leave false steps in formation energy against La and Lu, which keep it in the valence. We haven't measured them in LDA. A frozen 4f shell overstates the lanthanides' contraction. In our r²SCAN tests against measured cells, insulators' volumes were typically 2% too large with Pr or Nd and 1 to 2% too small with Dy to Tm, against 0.5% too large with Y, La or Lu."], "values": {"volume_Å3_per_atom": 11.14, "density_g_per_cm3": 7.66, "formation_energy_eV_per_atom": -2.911, "band_gap_eV": 3.66, "least_direct_gap_eV": 3.66, "magnetic_order_without_4f_moments": "none"}, "structure": {"cell": {"a": 12.125}, "sites": [["Dy", "24c", 0.125, 0, 0.25], ["Ga", "16a", 0, 0, 0], ["Ga", "24d", 0.375, 0, 0.25], ["O", "96h", 0.0273, 0.0568, 0.6499]], "relaxed_in": "LDA", "starting_structure": "a measured one from the Crystallography Open Database", "before_relaxation": {"space_group": "Ia-3d", "cell": {"a": 12.306}, "sites": [["Dy", "24c", 0.125, 0, 0.25], ["Ga", "16a", 0, 0, 0], ["Ga", "24d", 0.375, 0, 0.25], ["O", "96h", 0.0278, 0.0549, 0.6499]]}}, "measured": ["Measured at 300 K: a = 12.306 Å (Patzke et al., Zeitschrift für Kristallographie - New Crystal Structures 214, 143, 1999; COD 8101510). The relaxed volume is 4.3% smaller. In the measured cell, the relaxed fractional coordinates put every atom within 0.03 Å of its measured place."], "notes_on_the_results": {"notes": ["Relaxed Dy₃Ga₅O₁₂: space group Ia-3d, 80 atoms in the primitive cell, 11.14 Å³ per atom, 7.66 g/cm³", "Neighbours: Dy has 8 O (4 at 2.31 and 4 at 2.39 Å). Ga1 has 6 O at 1.97 Å [GaO₆ octahedron, angles 84 to 96°]. Ga2 has 4 O at 1.83 Å [GaO₄ tetrahedron, angles 99 to 115°]. O has 2 Ga at 1.83 and 1.97 Å (126° apart) and 2 Dy at 2.31 and 2.39 Å. The shortest Dy–Ga distance is 3.03 Å, Ga–Ga 3.39 Å and Dy–Dy 3.71 Å.", "Formation energy: −2.911 eV per atom, from hcp Dy (space group P6_3/mmc), α-Ga (space group Cmce) and O₂ molecules.", "Magnetism: no moments survive from a start with parallel spins. Dy's 4f moment is left out, since its 4f electrons are held in the core.", "Band gap (LDA): 3.66 eV, direct, at Γ."]}, "run_times": {"this_calculation": ["The learned potential PET-OMat, first guess at the structure, which DFT may not use (80 atoms): 10 s on 4 vCPUs (AMD EPYC).", "Our DFT code, LDA single point, 2 runs (80 atoms): 27 s (4×4×4 k-mesh) and 50 s (3×3×3 k-mesh, spin-polarised) on 16 vCPUs.", "Our DFT code, LDA relaxation (80 atoms, 3×3×3 k-mesh, 5 steps): 55 s on 16 vCPUs (AMD EPYC).", "Our DFT code, LDA single point with band energies, 3 runs (80 atoms, 3×3×3 k-mesh): from 21 s (bands at 2 k-points) to 63 s (bands at 8 k-points) on 16 vCPUs, summing to 2.2 min.", "Together these used 71 vCPU-minutes."]}}